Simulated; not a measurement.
{"formula": "SrMgSi", "space_group": "Pnma", "property": "point defect", "of": {"defect": "B on Si's site"}, "method": {"name": "HSE06 supercell at one k-point, with the atoms held where r²SCAN left them after a search in PBEsol, and corrected for its size", "program": "VASP 6.6.1, with our DFT code for the band gap and the permittivities, our DFT code for the step to the valence-band top, and pydefect 0.10.1 for the correction", "known_error": "Only two deep acceptors' levels were checked, which were 0.06 and 0.13 eV deeper than measured. Any check of this hybrid's levels against measurement, here or in the notes, used r²SCAN's step from the supercell's highest filled level to the valence-band top. None was repeated with the hybrid's own step, which is used here. That step is calculated in our DFT code, and is taken to be the same in VASP."}, "notes": ["Charges from +1 to −1 were calculated, in a supercell of 48 atoms whose images lie 11.5 Å apart. There, at one mean-value k-point, away from Γ, VASP relaxed eight defect structures with PBEsol, and then, with r²SCAN, the best at each charge that the defect held. A relaxation stops, often at its first step in the second functional, once it is predicted to gain under 4 meV more in the first or 8 meV in the second, and that gain is counted. One that runs out of steps may have up to 50 meV left. The size correction (after Kumagai and Oba) uses a static permittivity of 24 to 30 by axis, from our DFT code's perturbation theory with r²SCAN. That functional gives this crystal a direct gap of only 0.27 eV, so the permittivity is a rough one, from a coarse k-mesh that avoids the points of high symmetry.", "Only the nearest neighbours are listed, so longer bonds may be left out.", "The remaining notes are on the crystal's structure and ground state.", "A real form can lie above another if it is made at high pressure or temperature. DFT can also misrank two forms, as r²SCAN puts rutile above anatase, and hcp Co above bcc."], "caution": "Some of these results are doubtful; see the notes after them.", "values": {"host_band_gap_eV": 0.35, "stable_charges": [0, -1], "transition_levels": [{"charges": "0/-1", "above_valence_band_eV": null, "below_conduction_band_eV": null}]}, "structure": {"cell": {"a": 7.82, "b": 4.597, "c": 8.476}, "sites": [["Sr", "4c", 0.0139, 0.25, 0.1843], ["Mg", "4c", 0.1427, 0.25, 0.5646], ["Si", "4c", 0.2824, 0.25, 0.8923]], "relaxed_in": "r²SCAN", "starting_structure": "a calculated one from the Materials Project"}, "ground_state": {"method": "r²SCAN", "program": "our DFT code", "energy_above_hull_meV_per_atom": 12, "magnetic_order": "none"}, "notes_on_the_results": {"notes": ["VASP then ran HSE06 on three of the defect's structures and on the perfect cell, with the atoms held. Those are the states that were stable in r²SCAN or might become so, and the hybrid hasn't tested any other charge. The valence-band top is the perfect cell's highest level, moved by HSE06's own step from its k-point to the true top, and the gap of 0.4 eV is HSE06's by our DFT code. The step from the perfect cell's highest filled level to the valence-band top is 0.34 eV, by two HSE06 runs in our DFT code on r²SCAN's structures: the perfect supercell at its one k-point, and the crystal's own cell on a k-mesh. Having only one k-point shifts that level, usually downwards through the exact exchange, and counting the step from it cancels that error.", "A carrier is widely spread in the hybrid. In so small a cell its exchange with itself and the size correction then make its level too deep, so that isn't settled. In our tests such acceptors came out 0.15 to 0.35 eV deeper than measured.", "As the Fermi level rises through the gap, the defect's charge goes from 0 to −1. (0/−1) isn't settled, and came out 0.03 eV above the valence-band top and 0.32 eV below the conduction-band bottom. No positive state was found to be stable in the gap.", "Counting from the valence-band top, the study from r²SCAN's energies, in the same gap, has (0/−1) shallow, under 0.01 eV from the valence-band top by a hydrogen-like model.", "At a charge of −1, it has 4 Mg at 2.54 to 2.87 Å and 5 Sr at 3.14 to 3.29 Å, where Si had 4 Mg at 2.79 to 2.98 Å and 5 Sr at 3.25 to 3.33 Å. At a charge of 0, with one unpaired electron and 38% of the atoms' spin on one B, it has 4 Mg at 2.56 to 2.89 Å and 5 Sr at 3.18 to 3.34 Å, where Si had 4 Mg at 2.79 to 2.98 Å and 5 Sr at 3.25 to 3.33 Å.", "At a charge of 0 a carrier has a wide orbital, which in so small a cell gains up to 0.11 eV too much by exchange with itself, so it may be bound that much less.", "The remaining notes are on the crystal's structure and ground state.", "The crystal lies 12 meV per atom above another structure of this formula, one built by analogy with a form of BaMgSi, in space group P4/nmm.", "In r²SCAN, a gap as narrow as this crystal's is often half the real one, or less."]}, "run_times": {"this_property": ["Our DFT code, r²SCAN single point (12 atoms, 45 k-points): 5 s on 4 vCPUs (AMD EPYC).", "Our DFT code, HSE06 single point with band energies, 2 runs (12 atoms, 54 k-points, bands at 4 k-points): 80 to 91 s each on 16 vCPUs (Intel Xeon).", "Our DFT code, r²SCAN single point with band energies (12 atoms, 72 k-points, bands at 4 k-points): 7 s on 4 vCPUs (AMD EPYC).", "Our DFT code, r²SCAN DFPT permittivity and Born charges with their ground state (12 atoms, 45 k-points): 98 s on 16 vCPUs (Intel Xeon).", "Our DFT code, r²SCAN DFPT Γ-point phonons with their ground state (12 atoms, 45 k-points): 7.0 min on 16 vCPUs (Intel Xeon).", "pydefect, finite-size charge corrections, 8 runs: 2 to 3 s each on 4 vCPUs, summing to 21 s.", "Our DFT code, HSE06 single point of the perfect supercell for the step to the valence-band top (48 atoms, 1 k-point): 37 s on 16 vCPUs (Intel Xeon).", "Our DFT code, HSE06 single point with band edges for the step to the valence-band top (12 atoms, 72 k-points): 17 s on 16 vCPUs (Intel Xeon).", "Its runs, timed or not, include those on the perfect crystal, and the semilocal search for the defect's structures."]}}